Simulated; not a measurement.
{"formula": "YIr", "space_group": "Pm-3m", "property": "magnetic order and moments", "units": {"net spin moment": "μB per formula unit", "spin moment of Ir": "μB"}, "notes": ["An atom's calculated moment is the spin within a sphere whose radius is about 0.4 of its shortest bond. That isn't what is measured: in an ionic crystal it leaves out part of the ion's spin, a tenth in one test. So no difference from a measured moment is worked out.", "The measured volume is a single paper's, mostly at room temperature, and other papers' can differ from it by 1 or 2%.", "A ground state's magnetic order is among collinear orders.", "A ground state's net spin moment is of the spins alone.", "A ground state's spin moment of Ir is of the spin within an atomic sphere.", "A hybrid's magnetic order is among a few collinear orders from r²SCAN's search.", "The starting structure is a measured one from the Crystallography Open Database, with 2 atoms in the primitive cell.", "Each ground state has the lowest of a few collinear magnetic orders, which needn't be the real crystal's.", "A method without structure_from relaxed the crystal itself. Its time sums all of its runs on this crystal, with any search of magnetic orders. A method with structure_from starts from that ground state, whose runs its time leaves out, and so does one with relaxed_again_from, which then relaxes the crystal by its own method. Runs on elements and free atoms, which many crystals share, are mostly left out too. Machines differ, so like runs' times can differ severalfold. K-points are counted before symmetry."], "calculated": {"the local density approximation": [{"method": "LDA", "program": "our DFT code", "values": {"magnetic order": "none", "net spin moment": 0.0, "spin moment of Ir": 0.0}, "volume_above_measured_percent": -3.7, "vCPU_hours": 0.043, "longest_run": "Our DFT code, LDA single point with band energies (2 atoms, 1,372 k-points, bands at 204 k-points): 8 s on 4 vCPUs (Intel Xeon)"}], "GGAs": [{"method": "BLYP", "program": "our DFT code", "values": {"magnetic order": "none", "net spin moment": 0.0, "spin moment of Ir": 0.0}, "volume_above_measured_percent": 7.6, "vCPU_hours": 0.1, "longest_run": "Our DFT code, BLYP relaxation (2 atoms, 2,916 k-points, spin-polarised, 5 steps): 14 s on 4 vCPUs (Intel Xeon)"}, {"method": "PBE", "program": "VASP 6.6.1", "values": {"magnetic order": "none", "net spin moment": 0.0, "spin moment of Ir": 0.0}, "volume_above_measured_percent": 2.8}, {"method": "PBE", "program": "our DFT code", "values": {"magnetic order": "none", "net spin moment": 0.0, "spin moment of Ir": 0.0}, "volume_above_measured_percent": 2.8, "vCPU_hours": 0.064, "longest_run": "Our DFT code, PBE relaxation (2 atoms, 5,324 k-points, 4 steps): 12 s on 4 vCPUs (Intel Xeon)"}, {"method": "PBEsol", "program": "our DFT code", "values": {"magnetic order": "none", "net spin moment": 0.0, "spin moment of Ir": 0.0}, "volume_above_measured_percent": -1.3, "vCPU_hours": 0.063, "longest_run": "Our DFT code, PBEsol relaxation (2 atoms, 2,916 k-points, spin-polarised, 5 steps): 13 s on 4 vCPUs (Intel Xeon)"}, {"method": "PBEsol", "program": "VASP 6.6.1", "values": {"magnetic order": "none", "net spin moment": 0.0, "spin moment of Ir": 0.0}, "volume_above_measured_percent": -1.3}, {"method": "revPBE", "program": "our DFT code", "values": {"magnetic order": "none", "net spin moment": 0.0, "spin moment of Ir": 0.0}, "volume_above_measured_percent": 4.4, "vCPU_hours": 0.063, "longest_run": "Our DFT code, revPBE relaxation (2 atoms, 2,916 k-points, spin-polarised, 5 steps): 14 s on 4 vCPUs (Intel Xeon)"}, {"method": "RPBE", "program": "our DFT code", "values": {"magnetic order": "none", "net spin moment": 0.0, "spin moment of Ir": 0.0}, "volume_above_measured_percent": 5.1, "vCPU_hours": 0.061, "longest_run": "Our DFT code, RPBE relaxation (2 atoms, 2,916 k-points, spin-polarised, 5 steps): 14 s on 4 vCPUs (Intel Xeon)"}], "GGAs with dispersion forces": [{"method": "BEEF-vdW", "program": "VASP 6.6.1", "values": {"magnetic order": "none", "net spin moment": 0.0, "spin moment of Ir": 0.0}, "volume_above_measured_percent": 3.9}, {"method": "optB86b-vdW", "program": "VASP 6.6.1", "values": {"magnetic order": "none", "net spin moment": 0.0, "spin moment of Ir": 0.0}, "volume_above_measured_percent": 0.6}, {"method": "PBE+D3", "program": "our DFT code", "values": {"magnetic order": "none", "net spin moment": 0.0, "spin moment of Ir": 0.0}, "volume_above_measured_percent": -0.6, "vCPU_hours": 0.053, "longest_run": "Our DFT code, PBE+D3 relaxation (2 atoms, 2,916 k-points, spin-polarised, 5 steps): 11 s on 4 vCPUs (Intel Xeon)"}, {"method": "rev-vdW-DF2", "program": "VASP 6.6.1", "values": {"magnetic order": "none", "net spin moment": 0.0, "spin moment of Ir": 0.0}, "volume_above_measured_percent": 0.8}, {"method": "revPBE+D3", "program": "our DFT code", "values": {"magnetic order": "none", "net spin moment": 0.0, "spin moment of Ir": 0.0}, "volume_above_measured_percent": -1.9, "vCPU_hours": 0.063, "longest_run": "Our DFT code, revPBE+D3 relaxation (2 atoms, 2,916 k-points, spin-polarised, 5 steps): 11 s on 4 vCPUs (Intel Xeon)"}, {"method": "rVV10", "program": "VASP 6.6.1", "values": {"magnetic order": "none", "net spin moment": 0.0, "spin moment of Ir": 0.0}, "volume_above_measured_percent": 5.3}, {"method": "vdW-DF2", "program": "VASP 6.6.1", "values": {"magnetic order": "none", "net spin moment": 0.0, "spin moment of Ir": 0.0}, "volume_above_measured_percent": 10.7}, {"method": "vdW-DF3-opt2", "program": "VASP 6.6.1", "values": {"magnetic order": "none", "net spin moment": 0.0, "spin moment of Ir": 0.0}, "volume_above_measured_percent": 0.5}], "meta-GGAs": [{"method": "LAK", "program": "VASP 6.6.1", "qualified_as": {"net spin moment": "in its own antiferromagnetic order"}, "values": {"magnetic order": "antiferromagnetic", "net spin moment": 0.0, "spin moment of Ir": 0.6}, "volume_above_measured_percent": 6.7}, {"method": "MS2", "program": "VASP 6.6.1", "values": {"magnetic order": "none", "net spin moment": 0.0, "spin moment of Ir": 0.0}, "volume_above_measured_percent": 0.1}, {"method": "revTPSS", "program": "VASP 6.6.1", "values": {"magnetic order": "none", "net spin moment": 0.0, "spin moment of Ir": 0.0}, "volume_above_measured_percent": -0.3}, {"method": "r²SCAN", "program": "our DFT code", "qualified_as": {"magnetic order": "undecided", "net spin moment": "in its own antiferromagnetic order"}, "values": {"magnetic order": "antiferromagnetic", "net spin moment": 0.0, "spin moment of Ir": 0.22}, "volume_above_measured_percent": 1.5, "vCPU_hours": 0.53, "longest_run": "Our DFT code, r²SCAN single point with band energies (4 atoms, 2,744 k-points, bands at 64 k-points, spin-polarised): 38 s on 4 vCPUs (Intel Xeon)"}, {"method": "r²SCAN", "program": "VASP 6.6.1", "qualified_as": {"magnetic order": "undecided", "net spin moment": "in its own antiferromagnetic order"}, "values": {"magnetic order": "antiferromagnetic", "net spin moment": 0.0, "spin moment of Ir": 0.23}, "volume_above_measured_percent": 1.6}, {"method": "r²SCAN", "program": "ABINIT 10.8.3", "qualified_as": {"magnetic order": "undecided", "net spin moment": "in its own antiferromagnetic order"}, "values": {"magnetic order": "antiferromagnetic", "net spin moment": 0.0, "spin moment of Ir": 0.23}, "volume_above_measured_percent": 1.5}, {"method": "r²SCAN+D3", "program": "our DFT code", "qualified_as": {"magnetic order": "undecided", "net spin moment": "in its own antiferromagnetic order"}, "values": {"magnetic order": "antiferromagnetic", "net spin moment": 0.0, "spin moment of Ir": 0.2}, "volume_above_measured_percent": 0.0, "vCPU_hours": 0.48, "longest_run": "Our DFT code, r²SCAN+D3 single point with band energies (4 atoms, 2,744 k-points, bands at 61 k-points, spin-polarised): 38 s on 4 vCPUs (Intel Xeon)"}, {"method": "r²SCAN+D4", "program": "our DFT code", "qualified_as": {"magnetic order": "undecided", "net spin moment": "in its own antiferromagnetic order"}, "values": {"magnetic order": "antiferromagnetic", "net spin moment": 0.0, "spin moment of Ir": 0.21}, "volume_above_measured_percent": 0.5, "vCPU_hours": 0.5, "longest_run": "Our DFT code, r²SCAN+D4 single point (8 atoms, 432 k-points, spin-polarised, light settings): 36 s on 4 vCPUs (Intel Xeon)"}, {"method": "r²SCAN+rVV10", "program": "our DFT code", "qualified_as": {"magnetic order": "undecided", "net spin moment": "in its own antiferromagnetic order"}, "values": {"magnetic order": "antiferromagnetic", "net spin moment": 0.0, "spin moment of Ir": 0.21}, "volume_above_measured_percent": 0.4, "vCPU_hours": 0.58, "longest_run": "Our DFT code, r²SCAN+rVV10 single point (8 atoms, 432 k-points, spin-polarised, light settings): 38 s on 4 vCPUs (Intel Xeon)"}, {"method": "SCAN", "program": "VASP 6.6.1", "qualified_as": {"magnetic order": "with moments that are too faint to trust"}, "values": {"magnetic order": "ferromagnetic", "net spin moment": 0.07, "spin moment of Ir": 0.08}, "volume_above_measured_percent": -0.2}], "hybrid functionals": [{"method": "B3LYP", "program": "our DFT code", "qualified_as": {"magnetic order": "undecided", "net spin moment": "in its own antiferromagnetic order"}, "values": {"magnetic order": "antiferromagnetic", "net spin moment": 0.0, "spin moment of Ir": 0.29}, "volume_above_measured_percent": 4.9, "vCPU_hours": 10, "longest_run": "Our DFT code, B3LYP relaxation (4 atoms, 512 k-points, spin-polarised, 5 steps): 18 min on 16 vCPUs (AMD EPYC)"}, {"method": "HSE06", "program": "our DFT code", "qualified_as": {"magnetic order": "undecided", "net spin moment": "in its own antiferromagnetic order"}, "notes": ["In a magnetic alloy or element, HSE06 has several states of the d orbitals, and one of lower symmetry may lie below this one. In our tests in HSE06 one did in four of eight such metals, by 0.04 to 0.21 eV per atom. Opposed spins can themselves lower the symmetry and reach such a state, so the difference between the two orders may be off by as much."], "values": {"magnetic order": "antiferromagnetic", "net spin moment": 0.0, "spin moment of Ir": 0.3}, "volume_above_measured_percent": 0.8, "vCPU_hours": 4.8, "longest_run": "Our DFT code, HSE06 relaxation (4 atoms, 512 k-points, spin-polarised, 4 steps): 8.1 min on 16 vCPUs (Intel Xeon)"}, {"method": "HSE06", "program": "VASP 6.6.1", "qualified_as": {"magnetic order": "undecided", "net spin moment": "in its own antiferromagnetic order"}, "notes": ["In a magnetic alloy or element, HSE06 has several states of the d orbitals, and one of lower symmetry may lie below this one. In our tests in HSE06 one did in four of eight such metals, by 0.04 to 0.21 eV per atom. Opposed spins can themselves lower the symmetry and reach such a state, so the difference between the two orders may be off by as much."], "values": {"magnetic order": "antiferromagnetic", "net spin moment": 0.0, "spin moment of Ir": 0.66}, "volume_above_measured_percent": 2.7, "notes_on_the_results": {"notes": ["Its relaxed structure has space group P4/mmm."]}}, {"method": "HSE06+D3", "program": "our DFT code", "qualified_as": {"magnetic order": "undecided", "net spin moment": "in its own antiferromagnetic order"}, "values": {"magnetic order": "antiferromagnetic", "net spin moment": 0.0, "spin moment of Ir": 0.27}, "volume_above_measured_percent": -3.9, "vCPU_hours": 6.9, "longest_run": "Our DFT code, HSE06+D3 relaxation (4 atoms, 512 k-points, spin-polarised, 6 steps): 11 min on 16 vCPUs (AMD EPYC)"}, {"method": "HSEsol", "program": "our DFT code", "qualified_as": {"magnetic order": "undecided", "net spin moment": "in its own antiferromagnetic order"}, "values": {"magnetic order": "antiferromagnetic", "net spin moment": 0.0, "spin moment of Ir": 0.27}, "volume_above_measured_percent": -1.8, "vCPU_hours": 8.1, "longest_run": "Our DFT code, HSEsol relaxation (4 atoms, 512 k-points, spin-polarised, 6 steps): 17 min on 16 vCPUs (AMD EPYC)"}, {"method": "r²SCAN0", "program": "our DFT code", "qualified_as": {"magnetic order": "undecided", "net spin moment": "in its own antiferromagnetic order"}, "notes": ["In a magnetic alloy or element, r²SCAN0 has several states of the d orbitals, and one of lower symmetry may lie below this one. In our tests in HSE06 one did in four of eight such metals, by 0.04 to 0.21 eV per atom. Opposed spins can themselves lower the symmetry and reach such a state, so the difference between the two orders may be off by as much."], "values": {"magnetic order": "antiferromagnetic", "net spin moment": 0.0, "spin moment of Ir": 0.49}, "volume_above_measured_percent": 0.8, "vCPU_hours": 6.9, "longest_run": "Our DFT code, r²SCAN0 relaxation (4 atoms, 512 k-points, spin-polarised, 5 steps): 16 min on 16 vCPUs (AMD EPYC)"}, {"method": "r²SCANh", "program": "our DFT code", "qualified_as": {"magnetic order": "undecided", "net spin moment": "in its own antiferromagnetic order"}, "notes": ["In a magnetic alloy or element, r²SCANh has several states of the d orbitals, and one of lower symmetry may lie below this one. In our tests in HSE06 one did in four of eight such metals, by 0.04 to 0.21 eV per atom. Opposed spins can themselves lower the symmetry and reach such a state, so the difference between the two orders may be off by as much."], "values": {"magnetic order": "antiferromagnetic", "net spin moment": 0.0, "spin moment of Ir": 0.35}, "volume_above_measured_percent": 1.2, "vCPU_hours": 3.2, "longest_run": "Our DFT code, r²SCANh relaxation (4 atoms, 512 k-points, spin-polarised, 4 steps): 7.2 min on 16 vCPUs (AMD EPYC)"}]}, "without_a_value": [{"methods": ["PBE0 in our DFT code"], "why": "It gave no result. The electrons lost their state as the crystal relaxed in PBE0."}, {"methods": ["AM05 in VASP"], "why": "Our set-up doesn't run it."}, {"methods": ["optB88-vdW in VASP"], "why": "Our set-up doesn't run it."}, {"methods": ["vdW-DF-cx in VASP"], "why": "It gave no result. The electrons did not reach self-consistency."}, {"methods": ["r²SCAN-L in VASP"], "why": "Our set-up doesn't run it."}, {"methods": ["OFR2 in VASP"], "why": "Our set-up doesn't run it."}]}